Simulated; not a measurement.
{"formula": "Ba2Ac2Mn4O11", "space_group": "Cmmm", "property": "relaxed structure and formation energy", "method": {"name": "r²SCAN+U (U = 1.7 eV on Mn)", "program": "dft", "known_error": "On oxides and halides with a U in our tests, it missed measured formation enthalpies by 0.03 eV per atom and volumes by 1% on average."}, "notes": ["A learned potential took the relaxation's first steps, and DFT finished it. No distortion of lower symmetry was looked for, except any that an order of spins or orbitals brings, so the crystal may be unstable against one.", "The values with spin–orbit coupling rest on a further run, with no atom moved and the spins started along c. All the others leave it out.", "The hull is built from a list of measured and predicted phases of these elements, in the same method. Most of those were relaxed by a learned potential and then loosely by DFT, which in a few left the potential's cell as it was.", "The energies of the metals with a U, and of O₂, F₂ and Cl₂, each have a shift that is fitted to measured formation enthalpies.", "A label such as Mn1 counts that element's sites, in the structure's order.", "The formation energy is relative to bcc Ba, Mn's fitted energy, fcc Ac and O₂'s fitted energy.", "Our list of phases has no other structure of this formula, so none was compared.", "Actinium has no stable isotope, so this crystal is radioactive.", "Its gap is called direct or indirect in the zone of the magnetic cell, which is twice as large as the crystal's primitive cell and folds its bands.", "In our tests on oxides, the gap in r²SCAN with a U missed measured ones by 0.5 eV on average, and was about as often too wide as too narrow.", "r²SCAN+U can choose the wrong magnetic order, or give one to a crystal that really has none."], "caution": "Some of these results are doubtful; see the notes after them.", "values": {"formation_energy_eV_per_atom": -2.812, "energy_above_hull_meV_per_atom": 0, "band_gap_eV": 0.24, "gap_is_direct": false, "least_direct_gap_eV": 1.15, "density_g_per_cm3": 7.34, "volume_Å3_per_atom": 13.39, "magnetic_order": "antiferromagnetic", "kind_of_order_is_decided_in_this_method": true, "net_moment_μB_per_formula_unit": 0.0, "formation_energy_with_spin_orbit_eV_per_atom": -2.81, "band_gap_with_spin_orbit_eV": 0.24, "dimensions_of_bonding": 3, "is_polar": false, "nearest_neighbours_Å": {"Mn–O": 1.88, "Ac–O": 2.64, "Ba–O": 2.85}, "neighbours": {"Ba": "12 O at 2.85 to 3.16 Å [BaO₁₂ cuboctahedron]", "Mn1": "5 O (2 at 1.91, 2 at 2.00 and 1 at 2.04 Å) [MnO₅ square pyramid]", "Mn2": "6 O (4 at 1.88 to 1.98 and 2 at 2.26 Å) [MnO₆ octahedron, uneven bonds, angles 84 to 96°]", "Ac": "10 O at 2.64 to 2.76 Å", "O1": "2 Mn at 1.98 Å (180° apart) and 4 Ac at 2.76 Å", "O2 and O3": "2 Mn at 1.96 to 2.00 Å (157 to 174° apart), 2 Ac at 2.68 to 2.71 Å and 2 Ba at 2.91 to 3.16 Å", "O4": "2 Mn at 1.88 and 2.04 Å (180° apart) and 4 Ba at 2.85 Å", "O5": "2 Mn at 1.91 and 2.26 Å (168° apart), 2 Ac at 2.64 Å and 2 Ba at 2.93 Å"}, "shortest_distances_of_other_pairs_Å": {"Mn–Ac": 3.4, "Ba–Mn": 3.45, "Mn–Mn": 3.9, "Ac–Ac": 3.9, "Ba–Ba": 3.91, "Ba–Ac": 3.93}, "lowest_mixture_of_other_formulas": [{"formula": "AcMnO3", "space_group": "R-3c", "share_of_atoms": 0.526, "formation_energy_eV_per_atom": -3.02, "structure_is_by_analogy": true}, {"formula": "Ba2Mn2O5", "space_group": "Ama2", "share_of_atoms": 0.474, "formation_energy_eV_per_atom": -2.559, "structure_is_from": "our own calculations"}], "energy_above_that_mixture_meV_per_atom": -11}, "structure": {"cell": {"a": 8.29, "b": 15.704, "c": 3.909}, "sites": [["Ba", "4e", 0.25, 0.25, 0], ["Mn", "4j", 0, 0.1241, 0.5], ["Mn", "4j", 0, 0.3738, 0.5], ["Ac", "4g", 0.2645, 0, 0], ["O", "2c", 0.5, 0, 0.5], ["O", "4i", 0, 0.0985, 0], ["O", "4i", 0, 0.3803, 0], ["O", "4j", 0, 0.2539, 0.5], ["O", "8q", 0.2289, 0.1114, 0.5]], "relaxed_in": "r²SCAN+U (U = 1.7 eV on Mn)", "before_relaxation": {"source": "a guess, made by putting other elements into another crystal's structure, and relaxing or resizing it with learned potentials", "space_group": "Cmmm", "cell": {"a": 8.212, "b": 15.675, "c": 3.904}, "sites": [["Ba", "4e", 0.25, 0.25, 0], ["Mn", "4j", 0, 0.1263, 0.5], ["Mn", "4j", 0, 0.374, 0.5], ["Ac", "4g", 0.2632, 0, 0], ["O", "2c", 0.5, 0, 0.5], ["O", "4i", 0, 0.1005, 0], ["O", "4i", 0, 0.38, 0], ["O", "4j", 0, 0.2536, 0.5], ["O", "8q", 0.2316, 0.1119, 0.5]]}}, "notes_on_the_results": {"notes": ["Through its 12 O, Ba shares faces with 4 Ba, 8 Mn and 2 Ac, and corners with 4 Ba and 8 Ac. Through its 5 O, Mn1 shares faces with 4 Ba, edges with 4 Ac, and corners with 5 Mn (Mn–O–Mn 157 to 180°). Through its 6 O, Mn2 shares faces with 4 Ba and 4 Ac, and corners with 6 Mn (Mn–O–Mn 168 to 180°). Through its 10 O, Ac shares faces with 2 Ba, 4 Mn and 3 Ac, edges with 4 Mn and 1 Ac, and corners with 8 Ba and 2 Ac.", "The relaxed crystal is itself among the listed phases, one built by analogy with a form of Ba₂La₂Mn₄O₁₁.", "Occupations of the d shells' natural orbitals, out of 1 for each spin, with U = 1.7 eV on Mn: Mn1, majority 1.00 × 2, 0.99, 0.93, 0.52 and minority 0.24, 0.13, 0.10 × 2, 0.08; Mn2, majority 1.00, 0.99 × 2, 0.95, 0.52 and minority 0.23, 0.13, 0.10, 0.08, 0.07.", "The electrons with a U may settle in several states, and this is the lowest that a search found in this cell."]}, "run_times": {"relaxation_and_ground_state": ["The learned potential PET-OMat, first guess at the structure, which DFT may not use (19 atoms): 10 s on 4 vCPUs (AMD EPYC).", "r²SCAN+U single point, 4 runs (spin-polarised): from 52 s to 66 s (both of those: 19 atoms, 32 k-points) on 4 vCPUs (Intel Xeon), summing to 4.1 min.", "r²SCAN+U single point, 33 runs (spin-polarised): from 13 s (19 atoms, 128 k-points, light settings) to 3.8 min (38 atoms, 200 k-points) on 16 vCPUs, summing to 38 min.", "r²SCAN+U search for the lowest filling of the orbitals, 2 runs (spin-polarised, light settings): 43 s (38 atoms, 6 k-points) and 50 s (19 atoms, 12 k-points) on 4 vCPUs (Intel Xeon).", "r²SCAN+U relaxation, 5 runs (spin-polarised): from 1.7 min (38 atoms, 36 k-points, 8 steps) to 6.7 min (38 atoms, 36 k-points, 7 steps) on 16 vCPUs, summing to 22 min.", "r²SCAN+U single point with band energies, 5 runs (38 atoms, spin-polarised): from 89 s (30 k-points, bands at 13 k-points) to 8.6 min (200 k-points, bands at 76 k-points) on 16 vCPUs (Intel Xeon), summing to 28 min.", "r²SCAN+U+SOC single point with band energies (38 atoms, 30 k-points, bands at 13 k-points): 36 min on 16 vCPUs (Intel Xeon).", "Together these used 33 vCPU-hours."]}}